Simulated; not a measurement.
{"formula": "Sr16Ru15O48", "space_group": "P-1", "property": "Mössbauer parameters", "of": {"nucleus": "99Ru"}, "method": {"name": "r²SCAN", "program": "dft", "known_error": "In our tests its isomer shifts missed 11 measured ones by 0.06 mm/s on average, of a range of 1.9."}, "notes": ["The parameters are for atoms at rest. Velocities are for the γ ray of 89.4 keV. The coupling is eQVzz, for the excited level's tabulated quadrupole moment Q of +231 mb (Stone, IAEA, INDC(NDS)-0833, 2021). A site's number counts its element's sites in the structure's order.", "The hyperfine field rests on the calculated magnetic order, leaves out its orbital and dipolar parts, which can be as large, and isn't given as a value. In our tests on two oxides, with parallel spins, it was 0.9 and 2.9 times the measured one.", "The isomer shift is against Ru metal, from the density at the nucleus by a straight line that is fitted to the measured shifts of 11 sites. Four of those are complex ions, which we calculated in salts of our own choice. We haven't compared this nucleus's calculated couplings with measured ones.", "The gradients are those of the magnetic state, whose order, uneven filling of the orbitals or slight distortion can give a site a gradient or an asymmetry that the structure's symmetry forbids.", "The gradient at Ru depends on how its open d shell is filled, which spin–orbit coupling, left out here, can change. In our tests on four salts of Fe with nearly degenerate d orbitals, the splittings were mostly 1.6 to 3 times too large.", "Where the asymmetry is near 1, the signs and Vzz's axis say little.", "The remaining notes are on the crystal's structure and ground state.", "Without a U, r²SCAN can turn an insulating oxide or halide with moments into a metal.", "r²SCAN can give a metal moments that are too large, or that the real one lacks, and can choose the wrong order."], "caution": "Some of these results are doubtful; see the notes after them.", "values": {"sites": {"Ru1": {"isomer_shift_mm_per_s": -0.31, "quadrupole_coupling_mm_per_s": null, "contact_hyperfine_field_T": null}, "Ru2": {"isomer_shift_mm_per_s": -0.2, "quadrupole_coupling_mm_per_s": 0.08, "Vzz_1e21_V_per_m2": 1.01, "asymmetry": 0.91, "Vzz_axis": "at 50° to its shortest bond (to O)", "contact_hyperfine_field_T": null}, "Ru3": {"isomer_shift_mm_per_s": -0.33, "quadrupole_coupling_mm_per_s": 0.2, "Vzz_1e21_V_per_m2": 2.6, "asymmetry": 0.42, "Vzz_axis": "at 15° to its shortest bond (to O)", "contact_hyperfine_field_T": null}, "Ru4": {"isomer_shift_mm_per_s": -0.34, "quadrupole_coupling_mm_per_s": -0.11, "Vzz_1e21_V_per_m2": -1.38, "asymmetry": 0.62, "Vzz_axis": "at 81° to its shortest bond (to O)", "contact_hyperfine_field_T": null}, "Ru5": {"isomer_shift_mm_per_s": -0.24, "quadrupole_coupling_mm_per_s": -0.3, "Vzz_1e21_V_per_m2": -3.86, "asymmetry": 0.32, "Vzz_axis": "towards a neighbouring O", "contact_hyperfine_field_T": null}, "Ru6": {"isomer_shift_mm_per_s": -0.15, "quadrupole_coupling_mm_per_s": -1.78, "Vzz_1e21_V_per_m2": -23.0, "asymmetry": 0.07, "Vzz_axis": "along b (towards a neighbouring O)", "contact_hyperfine_field_T": null}, "Ru7": {"isomer_shift_mm_per_s": -0.23, "quadrupole_coupling_mm_per_s": -0.86, "Vzz_1e21_V_per_m2": -11.1, "asymmetry": 0.13, "Vzz_axis": "along a (towards a neighbouring O)", "contact_hyperfine_field_T": null}, "Ru8": {"isomer_shift_mm_per_s": -0.31, "quadrupole_coupling_mm_per_s": 0.15, "Vzz_1e21_V_per_m2": 1.96, "asymmetry": 0.84, "Vzz_axis": "at 65° to its shortest bond (to O)", "contact_hyperfine_field_T": null}, "Ru9": {"isomer_shift_mm_per_s": -0.26, "quadrupole_coupling_mm_per_s": 0.13, "Vzz_1e21_V_per_m2": 1.64, "asymmetry": 0.33, "Vzz_axis": "towards a neighbouring O", "contact_hyperfine_field_T": null}, "Ru10": {"isomer_shift_mm_per_s": -0.18, "quadrupole_coupling_mm_per_s": -0.48, "Vzz_1e21_V_per_m2": -6.15, "asymmetry": 0.07, "Vzz_axis": "towards a neighbouring O", "contact_hyperfine_field_T": null}, "Ru11": {"isomer_shift_mm_per_s": -0.28, "quadrupole_coupling_mm_per_s": -0.05, "contact_hyperfine_field_T": null}}, "mean_isomer_shift_mm_per_s": -0.26}, "structure": {"cell": {"a": 7.85, "b": 7.846, "c": 15.747, "alpha": 89.88, "beta": 90.1, "gamma": 89.65}, "sites": [["Sr", "2i", 0.2609, 0.2411, 0.1261], ["Sr", "2i", 0.2389, 0.7639, 0.8729], ["Sr", "2i", 0.2353, 0.2611, 0.8744], ["Sr", "2i", 0.2589, 0.7389, 0.125], ["Sr", "2i", 0.2687, 0.7291, 0.6157], ["Sr", "2i", 0.2593, 0.74, 0.3845], ["Sr", "2i", 0.2712, 0.264, 0.616], ["Sr", "2i", 0.2625, 0.2676, 0.3842], ["Ru", "1a", 0, 0, 0], ["Ru", "1b", 0, 0, 0.5], ["Ru", "1c", 0, 0.5, 0], ["Ru", "1d", 0.5, 0, 0], ["Ru", "1e", 0.5, 0.5, 0], ["Ru", "1f", 0.5, 0, 0.5], ["Ru", "1g", 0, 0.5, 0.5], ["Ru", "2i", -0.0003, 0.0028, 0.7459], ["Ru", "2i", -0.0002, 0.4975, 0.2517], ["Ru", "2i", 0.4999, 0.5008, 0.7503], ["Ru", "2i", 0.5003, 0.998, 0.2505], ["O", "2i", -0.0211, 0.4711, 0.1256], ["O", "2i", -0.0135, 0.4598, 0.6268], ["O", "2i", 0.0254, 0.0287, 0.1258], ["O", "2i", 0.0306, 0.0449, 0.6235], ["O", "2i", 0.0059, 0.7546, 0.5224], ["O", "2i", 0.0301, 0.7496, 0.0135], ["O", "2i", 0.0356, 0.7513, 0.7331], ["O", "2i", 0.0313, 0.7483, 0.2331], ["O", "2i", 0.238, 0.495, 0.504], ["O", "2i", 0.2485, 0.0046, 0.4817], ["O", "2i", 0.2496, 0.0299, 0.9862], ["O", "2i", 0.2489, 0.0339, 0.2663], ["O", "2i", 0.2508, 0.4689, 0.012], ["O", "2i", 0.2493, 0.4653, 0.2394], ["O", "2i", 0.2494, 0.0313, 0.7658], ["O", "2i", 0.2495, 0.4657, 0.7427], ["O", "2i", 0.4644, 0.7511, 0.2597], ["O", "2i", 0.4688, 0.7494, 0.9862], ["O", "2i", 0.4686, 0.7509, 0.7622], ["O", "2i", 0.4968, 0.7605, 0.4952], ["O", "2i", 0.4646, 0.9838, 0.626], ["O", "2i", 0.4696, 0.9793, 0.1255], ["O", "2i", 0.5114, 0.5118, 0.6342], ["O", "2i", 0.5204, 0.5274, 0.1229]], "relaxed_in": "r²SCAN", "starting_structure": "a calculated one from the Materials Project"}, "ground_state": {"method": "r²SCAN", "program": "dft", "energy_above_hull_meV_per_atom": 12, "magnetic_order": "ferrimagnetic", "kind_of_order_is_decided_in_this_method": false}, "notes_on_the_results": {"notes": ["At Ru1 the quadrupole coupling comes out as 0.14 mm/s in size. That isn't given as a value, since a coarser mesh of k-points changes it by 0.07 mm/s.", "At Ru1 the calculation gives a contact hyperfine field of −33.6 T, counted as positive along the crystal's net spin moment.", "At Ru2, a coarser mesh of k-points changes the quadrupole coupling by 0.02 mm/s.", "At Ru2 the calculation gives a contact hyperfine field of −38.2 T, counted as positive along the crystal's net spin moment.", "At Ru3, a coarser mesh of k-points changes the quadrupole coupling by 0.03 mm/s.", "At Ru3 the calculation gives a contact hyperfine field of −32.9 T, counted as positive along the crystal's net spin moment.", "At Ru4, a coarser mesh of k-points changes the quadrupole coupling by 0.02 mm/s.", "At Ru4 the calculation gives a contact hyperfine field of −32.0 T, counted as positive along the crystal's net spin moment.", "At Ru5 the calculation gives a contact hyperfine field of −35.9 T, counted as positive along the crystal's net spin moment.", "At Ru6 the calculation gives a contact hyperfine field of −42.0 T, counted as positive along the crystal's net spin moment.", "At Ru7 the calculation gives a contact hyperfine field of +29.0 T, counted as positive along the crystal's net spin moment.", "At Ru8, a coarser mesh of k-points changes the quadrupole coupling by 0.03 mm/s.", "At Ru8 the calculation gives a contact hyperfine field of −34.5 T, counted as positive along the crystal's net spin moment.", "At Ru9, a coarser mesh of k-points changes the quadrupole coupling by 0.01 mm/s.", "At Ru9 the calculation gives a contact hyperfine field of −35.8 T, counted as positive along the crystal's net spin moment.", "At Ru10 the calculation gives a contact hyperfine field of −39.3 T, counted as positive along the crystal's net spin moment.", "At Ru11, a coarser mesh of k-points changes the quadrupole coupling by 0.03 mm/s.", "So its gradient, in 10²¹ V/m², isn't given as a value: Vzz = −0.71 at 38° to its shortest bond (to O) and η = 0.26.", "At Ru11 the calculation gives a contact hyperfine field of −35.1 T, counted as positive along the crystal's net spin moment.", "By Löwdin's projections, Ru10's d orbitals hold 6.16 electrons, and dxy + dx²−y² − (dxz + dyz)/2 − dz² is +0.07, with z along the axis of Vzz; Ru6's d orbitals hold 6.13 electrons, and dxy + dx²−y² − (dxz + dyz)/2 − dz² is −0.01, with z along the axis of Vzz; Ru7's d orbitals hold 6.23 electrons, and dxy + dx²−y² − (dxz + dyz)/2 − dz² is +0.37, with z along the axis of Vzz. These counts move charge from anions to cations, so they compare only between sites with like neighbours, and to about 0.03 electron. A positive imbalance makes Vzz more positive, but uneven p orbitals, which aren't counted, often outweigh it.", "The remaining notes are on the crystal's structure and ground state.", "The crystal's relaxation moved far from the starting structure.", "The magnetic order is undecided, since the lowest states are too close to rank with confidence.", "The ground state leaves out spin–orbit coupling, which is strong on Ru, and can change or remove the moments, and with them the order and any gap."]}, "run_times": {"this_property": ["r²SCAN single point with electric field gradients (79 atoms, 100 k-points, spin-polarised): 8.4 min on 32 vCPUs (AMD EPYC).", "r²SCAN single point with electric field gradients (79 atoms, 64 k-points, spin-polarised): 7.9 min on 16 vCPUs (AMD EPYC).", "r²SCAN single point (79 atoms, 100 k-points, spin-polarised): 48 min on 16 vCPUs (AMD EPYC).", "Together these used 19 vCPU-hours."]}}